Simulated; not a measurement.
{"material": "amorphous Ta₀.₉Si₀.₁O₂.₄₅ on InGaAs₂", "family": "amorphous insulators on silicon, germanium and other cubic channels", "design": {"channel": "InGaAs2", "host": "Ta", "guest": "Si", "share": 0.1, "nitrogen": 0}, "what": "one cell of amorphous Ta₀.₉Si₀.₁O₂.₄₅", "formula": "Ta26O71Si3", "method": "Quenched from the melt with the learned potential PET-MAD, which also gave the vibrations, and relaxed with its cell in r²SCAN (our DFT code). The gap with vibrations is from one snapshot, so its difference from the gap at rest is noisy. A gap is at Γ. It passes over one filled level for every 20 anions, and up to as many empty ones that are spread over fewer than ten atoms. The optical permittivity is from r²SCAN in VASP.", "check_against_measurements": {"summary": "This method failed its check, against internal photoemission from one group on 12 channels and photoemission from seven groups on silicon. Between channels, a change in the insulator's conduction edge over the channel's valence edge was 0.68 eV off (root mean square), where 0.5 was allowed and predicting no change gives 0.70. A change of insulator was 0.69 eV off for electrons, against 0.64, and 0.87 for holes, against 0.92. Without silica, both were about twice as far off as predicting no change. Against internal photoemission, the conduction edges of insulators other than silica lay 0.5 eV too low on silicon, on average, and 0.5 eV too high on germanium. Barriers for holes were 0.7 eV too high on average, and Al₂O₃'s and HfO₂'s on silicon 0.9 to 2.3 eV too high. Nine of the alloy channels weren't compared, SiGe among them. The channel's gap, which the barrier for electrons subtracts, is unchecked, as are the density, the permittivity and the bonds.", "properties": {}}, "caveats": ["By our own rule, a cell is partly crystallised if its cations' strongest Bragg peak is over half a perfect crystal's. Glassy ones have 0.15 to 0.4 of it, and some lie between.", "The hybrid's gaps of these glasses can miss those of real films by about 2 eV either way. Silica's is 9.9 eV against a measured 8.9 (Afanas'ev and Stesmans, 2000)."], "quench_ps": 14.1, "partly_crystallised": false, "density_g_cm3": 6.04, "optical_permittivity_zz": 3.466, "gap_ev": {"r2scan": 4.043, "hse06": 5.11, "dielectric_dependent_pbe0": 6.24, "dielectric_dependent_pbe0_with_vibrations": 5.895}, "cations": {"Si": {"anions_around": 4.0, "median_bond_angstrom": 1.636}, "Ta": {"anions_around": 5.5, "median_bond_angstrom": 1.943}}, "largest_force_left_ev_angstrom": 0.042, "structure_from_learned_potential": {"lattice_angstrom": [[11.718, 0.0, 0.0], [0.0, 11.718, 0.0], [0.0, 0.0, 11.718]], "sites_fractional": [["O", 0.595, 0.2542, 0.2985], ["Ta", 0.2028, 0.2076, 0.2342], ["Ta", 0.6824, 0.0216, 0.8134], ["Ta", 0.7381, 0.7994, 0.2923], ["O", 0.4188, 0.9002, 0.9829], ["O", 0.8084, 0.4145, 0.2846], ["O", 0.3483, 0.4604, 0.3021], ["Ta", 0.012, 0.9596, 0.255], ["Ta", 0.7615, 0.7986, 0.0125], ["O", 0.7299, 0.6413, 0.9727], ["O", 0.1078, 0.6063, 0.105], ["O", 0.0764, 0.8485, 0.1703], ["Ta", 0.4777, 0.5655, 0.7019], ["Ta", 0.4072, 0.019, 0.0993], ["O", 0.8947, 0.5464, 0.7861], ["O", 0.7272, 0.8712, 0.8729], ["O", 0.9165, 0.7921, 0.0279], ["O", 0.2275, 0.04, 0.4986], ["Ta", 0.926, 0.8021, 0.5546], ["O", 0.1195, 0.488, 0.8445], ["Ta", 0.6122, 0.0845, 0.3205], ["Si", 0.357, 0.7713, 0.2836], ["O", 0.4495, 0.7034, 0.3604], ["O", 0.4332, 0.0509, 0.6126], ["O", 0.6046, 0.47, 0.1093], ["O", 0.801, 0.529, 0.523], ["O", 0.5318, 0.9583, 0.7971], ["O", 0.282, 0.0605, 0.1889], ["O", 0.7581, 0.1008, 0.2546], ["Ta", 0.7948, 0.0963, 0.0952], ["O", 0.2809, 0.451, 0.0464], ["O", 0.6333, 0.3851, 0.9129], ["Ta", 0.8645, 0.5351, 0.3773], ["O", 0.681, 0.7541, 0.1541], ["O", 0.0563, 0.8633, 0.6185], ["O", 0.3087, 0.8718, 0.622], ["O", 0.4077, 0.8567, 0.1853], ["Ta", 0.5987, 0.548, 0.9654], ["O", 0.4504, 0.0727, 0.3748], ["O", 0.7627, 0.1014, 0.9276], ["O", 0.1471, 0.3704, 0.2294], ["O", 0.8661, 0.896, 0.2716], ["Ta", 0.1125, 0.5777, 0.4962], ["O", 0.0835, 0.1103, 0.2811], ["O", 0.6326, 0.9189, 0.3215], ["O", 0.414, 0.2788, 0.5311], ["Ta", 0.3641, 0.1263, 0.492], ["O", 0.3208, 0.3404, 0.8648], ["O", 0.8075, 0.8954, 0.4896], ["Si", 0.7023, 0.9681, 0.547], ["O", 0.6772, 0.7064, 0.4119], ["O", 0.7576, 0.393, 0.6931], ["O", 0.1639, 0.5892, 0.3331], ["O", 0.5424, 0.0663, 0.1631], ["O", 0.943, 0.057, 0.1194], ["O", 0.2067, 0.4432, 0.5205], ["O", 0.6683, 0.0811, 0.4781], ["O", 0.0499, 0.9057, 0.4064], ["O", 0.3547, 0.2701, 0.1678], ["Ta", 0.3389, 0.3981, 0.4494], ["O", 0.6207, 0.1693, 0.763], ["O", 0.3168, 0.543, 0.7172], ["O", 0.1962, 0.7104, 0.5164], ["O", 0.2939, 0.6481, 0.9376], ["O", 0.6097, 0.5945, 0.5897], ["Ta", 0.3063, 0.2736, 0.0167], ["Ta", 0.0777, 0.741, 0.0293], ["Ta", 0.6332, 0.3282, 0.767], ["O", 0.0617, 0.588, 0.6543], ["O", 0.9687, 0.6808, 0.4641], ["Ta", 0.366, 0.7563, 0.0359], ["O", 0.4286, 0.5213, 0.52], ["O", 0.2749, 0.8455, 0.3644], ["Ta", 0.6728, 0.3638, 0.2131], ["O", 0.0478, 0.6906, 0.874], ["Ta", 0.5555, 0.6016, 0.4307], ["O", 0.5152, 0.3976, 0.6941], ["O", 0.8345, 0.7208, 0.6561], ["Ta", 0.1911, 0.8769, 0.5048], ["O", 0.756, 0.001, 0.6727], ["O", 0.1665, 0.2216, 0.0612], ["Ta", 0.2799, 0.4982, 0.8721], ["O", 0.0032, 0.4739, 0.4153], ["O", 0.7348, 0.948, 0.0821], ["O", 0.6037, 0.4859, 0.3418], ["O", 0.4692, 0.7314, 0.7095], ["O", 0.5049, 0.673, 0.021], ["O", 0.591, 0.886, 0.5683], ["Ta", 0.2168, 0.5117, 0.2041], ["O", 0.8481, 0.6605, 0.2817], ["O", 0.3877, 0.1332, 0.9848], ["O", 0.6439, 0.5754, 0.788], ["Ta", 0.7694, 0.5628, 0.6818], ["Ta", 0.4631, 0.8911, 0.6676], ["Si", 0.0303, 0.5804, 0.7898], ["O", 0.4609, 0.5282, 0.8679], ["O", 0.2096, 0.8249, 0.0096], ["O", 0.3135, 0.6769, 0.1844], ["O", 0.2689, 0.2451, 0.3826], ["O", 0.7418, 0.2628, 0.1103]]}, "structure_after_r2scan": {"lattice_angstrom": [[12.048, 0.038, -0.221], [0.038, 11.45, -0.173], [-0.221, -0.173, 11.813]], "sites_fractional": [["O", 0.5918, 0.2479, 0.3093], ["Ta", 0.2093, 0.2089, 0.2234], ["Ta", 0.6731, 0.014, 0.8162], ["Ta", 0.7517, 0.7948, 0.2939], ["O", 0.4188, 0.895, 0.9874], ["O", 0.782, 0.4288, 0.2956], ["O", 0.3382, 0.4724, 0.3043], ["Ta", 0.0074, 0.9722, 0.2477], ["Ta", 0.7635, 0.7904, 0.0122], ["O", 0.727, 0.6285, 0.9769], ["O", 0.1101, 0.6121, 0.0966], ["O", 0.065, 0.8632, 0.1542], ["Ta", 0.4865, 0.5642, 0.6984], ["Ta", 0.413, 0.0204, 0.1003], ["O", 0.9087, 0.5378, 0.7862], ["O", 0.7156, 0.8617, 0.8768], ["O", 0.9147, 0.7839, 0.0142], ["O", 0.233, 0.0506, 0.4978], ["Ta", 0.9183, 0.8047, 0.5779], ["O", 0.132, 0.4857, 0.8305], ["Ta", 0.612, 0.0762, 0.3285], ["Si", 0.3634, 0.777, 0.2882], ["O", 0.4608, 0.7161, 0.3663], ["O", 0.4397, 0.0533, 0.6036], ["O", 0.5873, 0.4642, 0.1114], ["O", 0.81, 0.5297, 0.5401], ["O", 0.5237, 0.9608, 0.7968], ["O", 0.2884, 0.0614, 0.1844], ["O", 0.7529, 0.0984, 0.2663], ["Ta", 0.7773, 0.0976, 0.107], ["O", 0.2794, 0.454, 0.0424], ["O", 0.6327, 0.3776, 0.9148], ["Ta", 0.8521, 0.549, 0.3853], ["O", 0.6958, 0.7443, 0.1565], ["O", 0.0527, 0.8807, 0.6066], ["O", 0.3076, 0.8759, 0.6185], ["O", 0.4106, 0.8601, 0.1912], ["Ta", 0.5951, 0.5409, 0.9694], ["O", 0.453, 0.0685, 0.3714], ["O", 0.7365, 0.0977, 0.9397], ["O", 0.1498, 0.3718, 0.2165], ["O", 0.8698, 0.9006, 0.2776], ["Ta", 0.1034, 0.5786, 0.4884], ["O", 0.0887, 0.1209, 0.2671], ["O", 0.6383, 0.907, 0.3254], ["O", 0.4101, 0.2854, 0.5316], ["Ta", 0.3679, 0.1299, 0.4848], ["O", 0.3307, 0.3368, 0.8633], ["O", 0.7992, 0.882, 0.4953], ["Si", 0.6967, 0.957, 0.554], ["O", 0.6992, 0.6729, 0.3978], ["O", 0.7626, 0.3861, 0.7012], ["O", 0.1461, 0.5893, 0.3256], ["O", 0.5502, 0.0601, 0.1653], ["O", 0.9259, 0.0731, 0.1249], ["O", 0.2063, 0.4504, 0.511], ["O", 0.667, 0.0734, 0.4864], ["O", 0.068, 0.9232, 0.3891], ["O", 0.3599, 0.2771, 0.1669], ["Ta", 0.3379, 0.4065, 0.4476], ["O", 0.628, 0.164, 0.7513], ["O", 0.3269, 0.536, 0.7109], ["O", 0.1813, 0.7166, 0.5093], ["O", 0.3016, 0.649, 0.931], ["O", 0.6158, 0.5951, 0.5899], ["Ta", 0.312, 0.2794, 0.0159], ["Ta", 0.079, 0.7463, 0.0213], ["Ta", 0.6381, 0.3256, 0.7656], ["O", 0.0615, 0.5897, 0.6477], ["O", 0.9562, 0.6915, 0.4752], ["Ta", 0.3674, 0.7519, 0.042], ["O", 0.4305, 0.5313, 0.5208], ["O", 0.2806, 0.8454, 0.37], ["Ta", 0.6527, 0.3652, 0.2243], ["O", 0.0572, 0.6942, 0.8643], ["Ta", 0.5573, 0.6044, 0.4349], ["O", 0.5232, 0.3932, 0.6869], ["O", 0.8393, 0.7232, 0.6818], ["Ta", 0.1872, 0.8855, 0.4986], ["O", 0.7533, 0.9839, 0.6812], ["O", 0.1784, 0.2184, 0.0516], ["Ta", 0.289, 0.4969, 0.8599], ["O", 0.988, 0.4782, 0.4138], ["O", 0.7361, 0.9393, 0.0877], ["O", 0.5738, 0.4761, 0.3461], ["O", 0.4699, 0.7312, 0.704], ["O", 0.5046, 0.6696, 0.0299], ["O", 0.5863, 0.8764, 0.5681], ["Ta", 0.2131, 0.5182, 0.2005], ["O", 0.8674, 0.6635, 0.2795], ["O", 0.3959, 0.1335, 0.988], ["O", 0.6451, 0.5692, 0.7878], ["Ta", 0.7763, 0.558, 0.6923], ["Ta", 0.4585, 0.8937, 0.6618], ["Si", 0.0388, 0.5775, 0.782], ["O", 0.4665, 0.5282, 0.8635], ["O", 0.2127, 0.8233, 0.0177], ["O", 0.3155, 0.6776, 0.1906], ["O", 0.2775, 0.2503, 0.3727], ["O", 0.7234, 0.2634, 0.1225]]}, "run_times": ["r²SCAN and HSE06 on the channel's crystal in our DFT code (8 atoms): 279 s on 16 vCPUs (AMD EPYC).", "melt, quench and vibrations of the glass with PET-MAD, 6 runs (100 atoms): 1,555 to 1,980 s each on 4 vCPUs (AMD EPYC).", "r²SCAN relaxation of the glass in our DFT code, 6 runs (100 atoms): 198 to 371 s each on 16 vCPUs (AMD EPYC, Intel Xeon).", "levels of the glass in our DFT code, once with HSE06 and twice with dielectric-dependent PBE0, 6 runs (100 atoms): 230 to 503 s each on 16 vCPUs (AMD EPYC, Intel Xeon).", "melt and quench of the insulator on the channel with PET-MAD, 10 runs (238 atoms): 548 to 1,627 s each on 16 vCPUs (AMD EPYC, Intel Xeon).", "r²SCAN relaxation of the stack in our DFT code, 10 runs (238 atoms): 249 to 848 s each on 16 vCPUs (AMD EPYC, Intel Xeon)."]}